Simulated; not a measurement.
{"formula": "GeO2", "space_group": "Ama2", "property": "lattice thermal conductivity", "of": {"temperature_K": 300}, "method": {"name": "the phonons' Boltzmann equation with three-phonon, four-phonon and isotope scattering, and wave-like tunnelling between branches, on forces from r²SCAN", "program": "The DFT code, and phono3py 4.13, with our own scripts for the force constants, the four-phonon rates and the isotopes' scattering", "known_error": "In our test of r²SCAN near 300 K on 44 crystals that are bonded in three dimensions, it lay typically 13% above single crystals' measured values and 50% above polycrystals', and one in ten was off by a factor of 2. Our first tests had four-phonon rates from the quartic constants alone. With this record's method, on r²SCAN's or r²SCAN+rVV10's forces from the DFT code, 68 crystals' conductivities near 300 K lay a median of 12% above their measured values, and missed them by a factor of 1.3 on average. Most of those have no molecular ion."}, "notes": ["The conductivity is a mean over directions, for the perfect lattice as it is at 0 K, whether or not that survives to this temperature.", "The force constants were fitted to the forces in 118 randomly displaced supercells, with Born charges found by perturbation theory with r²SCAN.", "The strongest bonds set the cubic forces' share, which says little of a loosely held atom.", "The carriers' medians are weighted by the heat that each mode carries, and that of the free path needn't be the product of the other two. These medians follow whichever modes still carry the heat, so more scattering can raise them.", "The carriers' speed along a direction is only its part that way, and the figures that name no direction are of the mean.", "Branches are counted from the lowest at each wavevector.", "The phonons' mesh has 770 wavevectors, and a listed mode's share of the heat is that of all its equivalent wavevectors together. The modes nearest Γ also stand for the longer waves that the mesh misses, so their shares, and those of the lowest frequencies, depend on the mesh.", "Tunnelling between branches is in the conductivity, and is left out of the shares of the heat and of the medians.", "An element's sites are numbered in the order in which the structure lists them.", "Wavevectors q are in the reciprocal axes of the conventional cell. After ≡ comes the shortest equivalent one.", "The remaining notes are on the crystal's structure and ground state.", "The gap in r²SCAN is typically 20 to 30% too narrow, by our tests."], "values": {"conductivity_W_per_m_K": 7.9, "conductivity_by_axis_W_per_m_K": {"a": 6.4, "b": 5.6, "c": 12}, "isotopically_pure_conductivity_W_per_m_K": 8.0, "conductivity_in_100_nm_grains_W_per_m_K": 5.6, "conductivity_by_axis_within_one_100_nm_grain_W_per_m_K": {"a": 4.7, "b": 4.0, "c": 8.3}, "frequency_below_which_heat_is_carried_in_100_nm_grains_cm-1": {"50%": 71, "90%": 199}, "percent_of_heat_by_the_lowest_three_branches_in_100_nm_grains": 46, "lattice_thermal_diffusivity_mm2_per_s": 4.5, "isochoric_heat_capacity_MJ_per_m3_K": 1.78, "heat_carriers": {"median_free_path_nm": null, "median_speed_km_per_s": 2.6, "median_lifetime_ps": null, "percent_of_heat_capacity_that_carries_half_the_heat": null}, "heat_carriers_along_the_best_direction": {"median_speed_km_per_s": 2.5, "median_lifetime_ps": null, "percent_of_heat_capacity_that_carries_half_the_heat": null}, "heat_carriers_along_the_worst_direction": {"median_speed_km_per_s": 1.9, "median_lifetime_ps": null, "percent_of_heat_capacity_that_carries_half_the_heat": null}, "frequency_below_which_heat_is_carried_cm-1": {"50%": 60, "90%": 163}, "percent_of_heat_by_frequency_cm-1": {"0 to 25": 12, "25 to 50": 29, "50 to 75": 22, "75 to 100": 13, "100 to 125": 7, "125 to 150": 4, "150 to 175": 3, "175 to 200": 2, "200 to 225": 2, "225 to 250": 2, "over 250": 3}, "percent_of_heat_by_branch": {"1": 13, "2": 20, "3": 19, "4": 18, "5": 12, "6": 5, "7 to 36": 13}, "modes_that_carry_the_most_heat": [{"branch": 3, "at": "q = (0, 0, 1/11)", "equivalent_wavevectors": 2, "frequency_cm-1": 23, "speed_km_per_s": 3.8, "lifetime_ps": null, "percent_of_heat": null}, {"branch": 4, "at": "q = (1/7, 1/5, 0)", "equivalent_wavevectors": 4, "frequency_cm-1": 39, "speed_km_per_s": 4.2, "lifetime_ps": null, "percent_of_heat": null}, {"branch": 2, "at": "q = (1/7, 0, 1/11)", "equivalent_wavevectors": 4, "frequency_cm-1": 23, "speed_km_per_s": 2.8, "lifetime_ps": null, "percent_of_heat": null}, {"branch": 4, "at": "q = (1/7, 1/5, 1/11)", "equivalent_wavevectors": 8, "frequency_cm-1": 43, "speed_km_per_s": 3.7, "lifetime_ps": null, "percent_of_heat": null}, {"branch": 4, "at": "q = (0, 1/5, 0)", "equivalent_wavevectors": 2, "frequency_cm-1": 29, "speed_km_per_s": 3.7, "lifetime_ps": null, "percent_of_heat": null}, {"branch": 2, "at": "q = (1/7, 1/5, 1/11)", "equivalent_wavevectors": 8, "frequency_cm-1": 29, "speed_km_per_s": 2.5, "lifetime_ps": null, "percent_of_heat": null}, {"branch": 2, "at": "q = (1/7, 0, 0)", "equivalent_wavevectors": 2, "frequency_cm-1": 15, "speed_km_per_s": 2.5, "lifetime_ps": null, "percent_of_heat": null}, {"branch": 2, "at": "q = (0, 1/5, 1/11)", "equivalent_wavevectors": 4, "frequency_cm-1": 21, "speed_km_per_s": 2.2, "lifetime_ps": null, "percent_of_heat": null}], "heat_capacity_weighted_anharmonic_linewidth_percent_of_frequency": 1.7, "cubic_forces_at_classical_thermal_displacements_percent_of_harmonic": 15, "four_phonon_percent_of_heat_carrying_phonons_scattering": 10, "tunnelling_percent_of_conductivity": 3}, "measured": ["Measured on GeO2 (P42/mnm): thermal conductivity 52.9 W/(m K) (film, 1100 nm, along c, 300 K, time-domain thermoreflectance)."], "structure": {"cell": {"a": 8.597, "b": 8.957, "c": 5.077}, "sites": [["Ge", "8c", 0.0637, 0.1642, 0], ["O", "4a", 0, 0, 0.1516], ["O", "4b", 0.25, 0.1524, 0.8664], ["O", "8c", 0.0639, 0.3032, 0.2396]], "relaxed_in": "r²SCAN", "starting_structure": "a calculated one from the Alexandria database"}, "ground_state": {"method": "r²SCAN", "program": "dft", "energy_above_hull_meV_per_atom": 80, "magnetic_order": "none"}, "notes_on_the_results": {"notes": ["The isotopes' scattering is by Tamura's formula, with each atom's density of modes from our own sum over 27,777 wavevectors, in place of phono3py's widths.", "The four-phonon rates are our own sum of the golden rule. Beside the quartic constants, their amplitude has the cubic ones in second order, which cancel much of the quartic term where stiff bonds swing.", "Resonances, which the three-phonon rates already count, are subtracted from the four-phonon ones, and a rate that then falls below zero is set to zero.", "In a piezoelectric crystal single modes' lifetimes are sensitive to the dynamical quadrupoles, which are left out. So the listed modes have no lifetimes or shares of the heat, and only the speed is given for the carriers.", "The conductivity would be 12% higher without four-phonon scattering, and 2% lower in the relaxation-time approximation.", "Our own correction for the longest sound waves, which phono3py's mesh samples poorly, gives 7% of the conductivity.", "The grains' walls are taken to scatter every phonon. The conductivity in grains includes 0.26 W/(m K) of tunnelling, which was calculated again with the walls' scattering added to the modes' widths. The values by axis within one grain include tunnelling.", "Tunnelling isn't calculated again for the mean values without four-phonon scattering and with one isotope of each element, but is held at 0.26 W/(m K).", "By the fitted force constants, the lowest optical mode at Γ is 27 cm⁻¹, moving the atoms mostly along c, with 54% of its kinetic energy on Ge and 46% on O (39% on O3); and the lowest mode of the waves that double the cell, at the zone-boundary point q = (0, 0, 1) ≡ (0, 1, 0), is 26 cm⁻¹, with 59% of its kinetic energy on O (55% on O3) and 41% on Ge. Under 40 cm⁻¹ the fit can be off by tens of cm⁻¹, and can hide a weak instability. A mode can be low because its atoms are heavy, so these shares needn't show which atom is held most loosely.", "A separate calculation of its harmonic spectrum, by frozen waves, found no imaginary mode at its own wavevectors.", "The remaining notes are on the crystal's structure and ground state.", "The crystal lies 80 meV per atom above another structure of this formula, one from the Materials Project in space group P4_2/mnm."]}, "run_times": {"this_property": ["Drawing of randomly displaced supercells: 1 s on 4 vCPUs (AMD EPYC).", "r²SCAN single point, 72 runs: from 9 s (36 atoms, 6 k-points) to 23 s (60 atoms, 4 k-points) on 4 vCPUs (AMD EPYC), summing to 21 min.", "r²SCAN single point, 50 runs: from 6 s to 13 s (both of those: 48 atoms, 2×2×2 k-mesh) on 16 vCPUs, summing to 7.8 min.", "r²SCAN DFPT permittivity and Born charges with their ground state (12 atoms, 48 k-points, further k-points of its own for the field's response): 10 s on 16 vCPUs (AMD EPYC).", "phono3py and our own script, phonon Boltzmann transport with three-phonon scattering and randomly sampled four-phonon processes, after a fit of force constants to given forces (12 atoms, 770 three-phonon q-points): 16 min on 16 vCPUs (AMD EPYC).", "Together these used 7.9 vCPU-hours."]}}